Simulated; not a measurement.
{"formula": "AcFeHfO5", "space_group": "C2/c", "property": "orbital make-up of the electronic states", "method": {"name": "r²SCAN+U (U = 2.5 eV on Fe), with Löwdin's projections of the states", "program": "our DFT code", "known_error": "In our tests on eleven compounds of Cr to Ni, VASP's U, which acts on other orbitals than our DFT code's, gave the d states 1 to 9 points more of the valence edge, in one made the lowest empty state another band's, and moved the d states' centre up by up to 0.4 eV and the anion's p down by up to 0.6 in the five where those were compared, while another choice of orbitals often changes a share by 10 to 60% of itself."}, "notes": ["Our DFT code projects the states on free atoms' orbitals, made orthogonal by Löwdin's method, and our own script averages over energy, so counts and shares are approximate.", "A shell's centre is the mean energy of the middle 80% of its filled states, over all its element's atoms, and its marks are the means around their 10% and 90% points. Its count includes its share of the bonds, so a formally empty shell has one too.", "What a shell has below the lowest energy that is counted, as in the 2s bands of N, O and F, is left out, so its count can be short.", "Energies are from the valence-band top, and states are counted down to −12 eV. A shell may have gaps between its marks, so its centre is a mean and needn't be a level. Weight in a distant band can pull a mark far out, and the centre too.", "The U lowers the filled states of the shell that it acts on and raises the empty ones, so these figures depend on its size.", "The shares of the highest filled and the lowest empty state are means over any states that are degenerate with them. Those within 0.3 eV can differ, since a flatter band nearby can outweigh that state.", "The rest of the states lies in shells that aren't named, such as most elements' outer s, or in no orbital, as between the atoms. Most metals' empty p shells aren't projected on, so their neighbours' counts and shares take in part of that weight.", "The d shell of Ac is wide enough to take in part of the neighbours' states, so its weight in the filled states can be too high.", "The f shell of Ac is empty in the free atom, so its count is mixed in from other states, and its weight in the filled states depends much on the projection.", "These states are calculated without spin–orbit coupling, which would split Hf 5d.", "The remaining notes are on the crystal's structure and ground state.", "In our tests on oxides, the gap in r²SCAN with a U missed measured ones by 0.5 eV on average, and was about as often too wide as too narrow.", "r²SCAN+U can choose the wrong magnetic order, or give one to a crystal that really has none."], "values": {"filled_shells": {"Fe 3d": {"electrons_per_atom": 5.7, "centre_eV": -4.89, "lower_mark_eV": -6.0, "upper_mark_eV": -1.0}, "Ac 6d": {"electrons_per_atom": 1.0, "centre_eV": -2.57, "lower_mark_eV": -4.2, "upper_mark_eV": -1.1}, "Ac 5f": {"electrons_per_atom": 0.4, "centre_eV": -1.97, "lower_mark_eV": -3.9, "upper_mark_eV": -0.6}, "Hf 5d": {"electrons_per_atom": 1.7, "centre_eV": -2.91, "lower_mark_eV": -4.3, "upper_mark_eV": -1.3}, "O 2p": {"electrons_per_atom": 4.9, "centre_eV": -2.0, "lower_mark_eV": -4.0, "upper_mark_eV": -0.5}}, "shares_within_0.3_eV_of_the_valence_band_top_percent": {"O 2p": 82, "Fe 3d": 12, "Hf 5d": 1, "Ac 6d": 1, "Ac 5f": 1, "the rest": 3}, "shares_within_0.3_eV_of_the_conduction_band_bottom_percent": {"Fe 3d": 83, "O 2p": 10, "Hf 5d": 3, "Ac 6d": 1, "Ac 5f": 1, "the rest": 1}, "shares_of_the_highest_filled_state_percent": {"O 2p": 81, "Fe 3d": 13, "Hf 5d": 1, "Ac 5f": 1, "the rest": 4}, "shares_of_the_lowest_empty_state_percent": {"Fe 3d": 80, "O 2p": 9, "Hf 5d": 6, "Ac 6d": 2, "Ac 5f": 1, "the rest": 3}}, "structure": {"cell": {"a": 6.981, "b": 9.565, "c": 7.558, "beta": 112.05}, "sites": [["Fe", "4e", 0, 0.3169, 0.25], ["Ac", "4e", 0, 0.6687, 0.25], ["Hf", "4a", 0, 0, 0], ["O", "4e", 0, 0.9251, 0.25], ["O", "8f", 0.1043, 0.2035, 0.1019], ["O", "8f", 0.1873, 0.4423, 0.4199]], "relaxed_in": "r²SCAN+U (U = 2.5 eV on Fe)", "starting_structure": "a calculated one from the Alexandria database"}, "ground_state": {"method": "r²SCAN+U", "program": "our DFT code", "energy_above_hull_meV_per_atom": 55, "magnetic_order": "antiferromagnetic"}, "run_times": {"this_property": ["Our DFT code, r²SCAN+U single point with density of states (32 atoms, 48 k-points, 432-point k-mesh for the density of states, spin-polarised): 5.0 min on 16 vCPUs (Intel Xeon)."]}}